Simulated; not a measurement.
{"formula": "LaIr3Ga4", "space_group": "P4/mmm", "property": "orbital make-up of the electronic states", "method": {"name": "r²SCAN, with Löwdin's projections of the states", "program": "our DFT code", "known_error": "In our tests on 61 crystals, our DFT code and VASP agreed within 0.05 eV on a centre and 1 point on a share nine times in ten, but another choice of orbitals often changes a share by 10 to 60% of itself, and typically moves a centre by 0.1 eV, or by 0.3 for an early metal's d and 0.7 for a metal's p."}, "notes": ["Our DFT code projects the states on free atoms' orbitals, made orthogonal by Löwdin's method, and our own script averages over energy, so counts and shares are approximate.", "A shell's centre is the mean energy of the middle 80% of its filled states, over all its element's atoms, and its marks are the means around their 10% and 90% points. Its count includes its share of the bonds, so a formally empty shell has one too.", "Energies are from the Fermi level, and states are counted down to −12 eV, or −17 for La 5d, Ga 4s and Ga 4p. A shell may have gaps between its marks, so its centre is a mean and needn't be a level. Weight in a distant band can pull a mark far out, and the centre too.", "Densities of states are of both spins, and are converged to about 5%, except beside narrow peaks and in dips. Those at the Fermi level are averaged over about 0.1 eV, so beside a steep edge they take in its tail.", "The rest of the states lies in shells that aren't named, such as most elements' outer s, or in no orbital, as between the atoms. Most metals' empty p shells aren't projected on, so their neighbours' counts and shares take in part of that weight.", "The d shell of La is wide enough to take in part of the neighbours' states, so its weight in the filled states and at the Fermi level can be too high.", "The f shell of La is empty in the free atom, so its count is mixed in from other states, and its weight in the filled states and at the Fermi level depends much on the projection.", "These states are calculated without spin–orbit coupling, which would split Ir 5d."], "values": {"filled_shells": {"La 5d": {"electrons_per_atom": 2.0, "centre_eV": -3.12, "lower_mark_eV": -6.5, "upper_mark_eV": -0.4}, "La 4f": {"electrons_per_atom": 0.2, "centre_eV": -2.18, "lower_mark_eV": -4.4, "upper_mark_eV": -0.3}, "Ir 5d": {"electrons_per_atom": 8.1, "centre_eV": -2.87, "lower_mark_eV": -4.9, "upper_mark_eV": -1.2}, "Ga 4s": {"electrons_per_atom": 1.1, "centre_eV": -7.03, "lower_mark_eV": -9.6, "upper_mark_eV": -2.8}, "Ga 4p": {"electrons_per_atom": 2.0, "centre_eV": -3.92, "lower_mark_eV": -8.1, "upper_mark_eV": -0.7}}, "states_at_the_fermi_level_per_eV_per_atom": 0.59, "mean_states_per_eV_per_atom_in_ranges_from_the_fermi_level": {"−1.5 to 0 eV": 0.46, "−0.3 to 0 eV": 0.58, "0 to 0.3 eV": 0.6, "0 to 1.5 eV": 0.53}, "shares_at_the_fermi_level_percent": {"Ir 5d": 43, "Ga 4p": 31, "La 5d": 13, "Ga 4s": 4, "La 4f": 2, "the rest": 8}, "states_at_the_fermi_level_per_eV_per_atom_of_its_element": {"La 5d": 0.62, "La 4f": 0.093, "Ir 5d": 0.67, "Ga 4s": 0.047, "Ga 4p": 0.36}}, "structure": {"cell": {"a": 4.2, "c": 8.315}, "sites": [["La", "1a", 0, 0, 0], ["Ir", "1b", 0, 0, 0.5], ["Ir", "2h", 0.5, 0.5, 0.1535], ["Ga", "4i", 0, 0.5, 0.3278]], "relaxed_in": "r²SCAN", "starting_structure": "a calculated one from the Alexandria database"}, "ground_state": {"method": "r²SCAN", "program": "our DFT code", "energy_above_hull_meV_per_atom": 97, "magnetic_order": "none"}, "notes_on_the_results": {"notes": ["Within 1.5 eV of the Fermi level the density of states, per eV and atom and averaged over about 0.1 eV, is highest (0.63) at +0.30 eV. Within 1.5 eV of the Fermi level it is lowest (0.35) at −0.85 eV."]}, "run_times": {"this_property": ["Our DFT code, r²SCAN single point with density of states (8 atoms, 405 k-points, 2,048-point k-mesh for the density of states): 20 s on 16 vCPUs (Intel Xeon)."]}}